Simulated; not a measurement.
{"formula": "ZnMn2O4", "space_group": "I4_1/amd", "property": "the electronic and static permittivities, Born charges and optical vibrations at Γ", "method": {"name": "the dielectric response, starting from the crystal as relaxed in PBE", "program": "our DFT code", "run_in": "PBE", "as_run": ["Our DFT code calculated the response to a field and the vibrations at Γ by perturbation theory in PBE, for the relaxed crystal, in its magnetic order and averaged over that order's domains."], "by_quantity": ["birefringence: PBE, of the electrons alone, at long wavelengths; in size", "refractive index: PBE, of the electrons alone, at long wavelengths"], "in_general": "Perturbation theory gives the electronic permittivity and, except in most magnets, the Born charges. Where it can't take the ground state's functional, another stands in. Harmonic vibrations give the ions' part. Against measurements, r²SCAN's electronic permittivity was typically 5% off (HSE06's 2%), at worst 31% high or 66% low, and the top frequency 3%. Across 120 crystals, r²SCAN's static permittivity was typically 4% off below 20, and 21% above. Our DFT code gives the electrons' response and force constants. A repeat uses VASP. Our own scripts take slopes where runs give only forces or Berry phases, impose symmetry and sum rules, find the modes, and apply Gonze and Lee's formulas.", "caveats": ["In our tests r²SCAN's ε∞ was 7% above measurement in GaAs, but 29% in Cu₂O, whose band edge has d states."]}, "notes": ["Our DFT code calculated the response to a field and the vibrations at Γ by perturbation theory in PBE, for the relaxed crystal, in its magnetic order and averaged over that order's domains."], "caution": "Some of these results are doubtful; see the notes after them.", "values": {"electronic_permittivity": 6.81, "static_permittivity": 14.8, "refractive_index": 2.61, "birefringence": 0.155, "lowest_optical_vibration_at_Γ_in_cm⁻¹": 118, "highest_vibration_at_Γ_without_the_longitudinal_shift_in_cm⁻¹": 637, "highest_vibration_at_Γ_with_the_longitudinal_shift_in_cm⁻¹": 663}, "structure": {"origin_choice": 2, "cell": {"a": 5.732, "c": 9.456}, "sites": [["Zn", "4a", 0, 0.75, 0.125], ["Mn", "8d", 0, 0, 0.5], ["O", "16h", 0, 0.0255, 0.2537]], "relaxed_in": "PBE", "starting_structure": "a measured one from the Crystallography Open Database"}, "notes_on_the_results": {"notes": ["Electronic permittivity ε∞, with the ions held: 7.08 in the plane of a and b and 6.28 along c, with a mean of 6.81. Well below the gap and above the vibrations, the mean gives a refractive index of 2.610, and the birefringence is 0.155, with the lower index for a field along c. In PBE, whose gaps are usually too narrow, the least direct gap is only 1.03 eV, so the index and the figures that follow from it may be too large. In our tests r²SCAN's ε∞ was 7% above measurement in GaAs, but 29% in Cu₂O, whose band edge has d states.", "Born charges in e, as means over directions: Zn +2.44, Mn +3.10 (principal values +2.09, +2.30 and +4.91), O −2.16 (principal values −2.70, −2.21 and −1.57).", "Static permittivity, with the ions free and the cell held: 14.4 in the plane of a and b and 15.5 along c, with a mean of 14.8. Of the 7.96 that the ions add to the mean, 3.06 comes from the vibration at 474 cm⁻¹ (kinetic energy 67% O and 33% Mn), 2.56 from that at 243 cm⁻¹ (72% O and 20% Mn) and 0.81 from that at 215 cm⁻¹ (51% O, 29% Mn and 20% Zn). The lowest vibration that adds 0.1 or more is at 118 cm⁻¹ (72% Mn, 15% O and 13% Zn), and adds 0.13. The polar vibrations' mean frequency, weighted by what each adds and taken over inverse squares, is 265 cm⁻¹.", "Optical vibrations at Γ, without the longitudinal shift, run from 118 to 637 cm⁻¹, and number 39. The lowest one's kinetic energy is 72% Mn, 15% O and 13% Zn, and the highest one's 100% O. With the field that a long polar wave brings, the highest frequency in any direction is 663 cm⁻¹, and that vibration's kinetic energy is 70% O and 29% Mn."], "on_the_method": {"caveats": ["In PBE, whose gaps are usually too narrow, the least direct gap is only 1.03 eV, so the index and the figures that follow from it may be too large."]}}, "run_times": {"this_calculation": ["Our DFT code, PBE DFPT Γ-point phonons, permittivity and Born charges with their ground state (14 atoms, 144 k-points, 288-point k-mesh for the field's response in a reduced basis, spin-polarised): 6.5 min on 16 vCPUs (AMD EPYC)."]}}